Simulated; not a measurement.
{"formula": "Sr8AsP3Cl4", "space_group": "R-3m", "property": "effective masses", "method": {"name": "r²SCAN+rVV10 without spin–orbit coupling or phonons, as the bare bands' conductivity masses, averaged over each edge's carriers at 300 K", "program": "The DFT code and BoltzTraP2 26.3.1", "known_error": "In our tests against HSE06 with spin–orbit coupling, r²SCAN's mean masses were 8% off for the electrons of 12 semiconductors and 13% off for the holes of nine, which were mostly too light."}, "notes": ["A carrier's mass is the harmonic mean over directions.", "The distance to the next band is the least at one k-point, among the states within 0.1 eV of the edge.", "Spin–orbit coupling splits a degenerate valence top, and can make the holes' density-of-states mass lighter.", "The calculated cell is nearly 4 copies of a smaller one. That folds the bands, so the next band can be the same one, brought from another wavevector.", "The remaining notes are on the crystal's structure and ground state.", "The gap in r²SCAN+rVV10 is typically 20 to 30% too narrow, by our tests."], "values": {"electron_mass_mₑ": 0.46, "electron_masses_by_direction_mₑ": {"in the ab plane": 0.47, "along c": 0.46}, "electron_density_of_states_mass_mₑ": 1.1, "effective_density_of_conduction_states_at_300_K_per_cm3": 2.9e+19, "distance_to_the_next_conduction_band_eV": 0.0, "hole_mass_mₑ": 2.9, "hole_masses_by_direction_mₑ": {"in the ab plane": 2.4, "along c": 5.8}, "hole_density_of_states_mass_mₑ": 4.6, "effective_density_of_valence_states_at_300_K_per_cm3": 2.5e+20, "distance_to_the_next_valence_band_eV": 0.0}, "structure": {"cell": {"a": 8.86, "c": 21.034}, "sites": [["Sr", "6c", 0, 0, 0.2595], ["Sr", "18h", 0.165, 0.835, 0.5925], ["As", "3a", 0, 0, 0], ["P", "9e", 0.5, 0, 0], ["Cl", "3b", 0, 0, 0.5], ["Cl", "9d", 0.5, 0, 0.5]], "relaxed_in": "r²SCAN+rVV10", "starting_structure": "a calculated one from the Alexandria database"}, "ground_state": {"method": "r²SCAN+rVV10", "program": "dft", "energy_above_hull_meV_per_atom": 16, "magnetic_order": "none"}, "notes_on_the_results": {"notes": ["Three bands meet at the conduction bottom, to within 5 meV.", "Two bands meet at the valence top, to within 5 meV."]}, "run_times": {"this_property": ["r²SCAN+rVV10 single point with band energies, 6 runs (16 atoms, 3×3×3 k-mesh): from 5 s (bands at 19 k-points) to 26 s (bands at 181 k-points) on 16 vCPUs, summing to 1.7 min.", "BoltzTraP2, band interpolation and Boltzmann transport (16 atoms, 12 bands, 551 irreducible k-points): 13 s on 4 vCPUs (AMD EPYC).", "Together these used 28 vCPU-minutes."]}}